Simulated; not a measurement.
{"formula": "CaLaCuSe3", "space_group": "Cmcm", "property": "phonon spectrum", "method": {"name": "harmonic phonons by finite displacements in r²SCAN+rVV10", "program": "Our DFT code for the forces and phonopy 4.13 for the interpolation, with our own scripts for the force constants and sums", "known_error": "In our tests of r²SCAN, 11 of 136 crystals with a measured structure had an imaginary mode, and in 7 crystals whose lowest mode was at 20i to 73i cm⁻¹, VASP's lay within 9 cm⁻¹ of it."}, "notes": ["The force constants are from frozen waves at 6 distinct wavevectors, on a superlattice that is at least 8 Å across.", "The LO–TO splitting is from Born charges and ε∞ found by perturbation theory in our DFT code with r²SCAN.", "The optical frequencies at Γ are without the shift of the longitudinal modes.", "The zone's boundary is listed only where a wave doubles the cell.", "The dispersion's lines are in the reciprocal axes of the conventional cell, and run from Γ up to the wave that doubles the primitive cell. A point with * is interpolated, which is least sure for the lowest branches, and can make a real mode imaginary. At ζ = 0 the longitudinal modes have their shift for that direction. On a superlattice under 10 Å across, a low mode with * can be off by half or more, as one was in our test of HfVGe.", "A negative frequency is an imaginary one.", "Wavevectors q are in the reciprocal axes of the conventional cell. After ≡ comes the shortest equivalent one.", "The remaining notes are on the crystal's structure and ground state.", "r²SCAN+rVV10 puts Cu's and Ag's filled d levels too high, so such a compound's gap is typically 0.6 to 1.1 eV too narrow, and can close."], "caution": "Some of these results are doubtful; see the notes after them.", "values": {"has_imaginary_modes": true, "most_imaginary_frequency_cm-1": -20, "most_imaginary_at": "q = (1, 0, 0) ≡ (0, 1, 0)", "highest_frequency_cm-1": 233, "optical_frequencies_at_gamma_cm-1": [51, 58, 63, 71, 71, 76, 86, 87, 108, 114, 121, 124, 133, 133, 135, 140, 140, 141, 148, 151, 154, 163, 164, 165, 166, 166, 175, 182, 182, 188, 190, 192, 197], "highest_longitudinal_frequency_at_gamma_cm-1": 233, "frequencies_at_zone_boundary_cm-1": {"q = (1, 0, 0) ≡ (0, 1, 0)": [-20, 34, 44, 60, 67, 68, 69, 69, 73, 74, 94, 102, 104, 105, 115, 130, 131, 131, 139, 142, 146, 150, 157, 157, 159, 168, 170, 170, 170, 173, 179, 182, 192, 204, 211, 217], "q = (0, 0, 1/2)": [25, 25, 34, 34, 55, 55, 74, 74, 84, 84, 102, 102, 113, 113, 123, 123, 138, 138, 140, 140, 142, 142, 160, 160, 164, 164, 166, 166, 180, 180, 186, 186, 188, 188, 208, 208], "q = (1, 0, 1/2) ≡ (0, 1, 1/2)": [41, 41, 51, 51, 64, 64, 69, 69, 70, 70, 94, 94, 110, 110, 121, 121, 130, 130, 140, 140, 147, 147, 157, 157, 160, 160, 170, 170, 176, 176, 177, 177, 204, 204, 212, 212], "q = (1/2, 1/2, 0)": [49, 66, 71, 73, 74, 74, 81, 89, 91, 99, 102, 104, 107, 111, 127, 128, 138, 142, 150, 153, 154, 156, 159, 163, 163, 168, 171, 172, 173, 175, 176, 179, 185, 189, 199, 208], "q = (1/2, 1/2, 1/2)": [64, 64, 70, 70, 77, 77, 87, 87, 93, 93, 102, 102, 106, 106, 127, 127, 141, 141, 144, 144, 158, 158, 163, 163, 169, 169, 172, 172, 173, 173, 177, 177, 188, 188, 203, 203]}, "dispersion_cm-1": {"(ζ, 0, 0)": {"ζ = 0": [0, 0, 0, 50, 58, 63, 71, 71, 77, 86, 87, 108, 114, 122, 124, 133, 133, 135, 140, 140, 141, 148, 151, 154, 163, 164, 165, 166, 175, 182, 182, 188, 190, 192, 197, 233], "ζ = 1/2*": [49, 69, 69, 71, 74, 75, 80, 89, 91, 99, 104, 104, 107, 109, 128, 129, 138, 144, 146, 149, 158, 158, 158, 162, 165, 166, 171, 173, 173, 174, 177, 178, 185, 189, 198, 208], "ζ = 1": [-20, 34, 44, 60, 67, 68, 69, 69, 73, 74, 94, 102, 104, 105, 115, 130, 131, 131, 139, 142, 146, 150, 157, 157, 159, 168, 170, 170, 170, 173, 179, 182, 192, 204, 211, 217]}, "(0, ζ, 0)": {"ζ = 0": [0, 0, 0, 50, 58, 63, 71, 71, 76, 87, 91, 108, 114, 121, 124, 133, 133, 135, 140, 140, 141, 150, 151, 154, 163, 164, 165, 166, 175, 182, 182, 188, 190, 192, 192, 229], "ζ = 1/2*": [13, 29, 36, 45, 59, 64, 65, 73, 75, 89, 91, 106, 107, 107, 118, 132, 135, 139, 141, 142, 142, 148, 151, 155, 161, 167, 168, 170, 173, 174, 182, 182, 191, 200, 201, 225], "ζ = 1": [-20, 34, 44, 60, 67, 68, 69, 69, 73, 74, 94, 102, 104, 105, 115, 130, 131, 131, 139, 142, 146, 150, 157, 157, 159, 168, 170, 170, 170, 173, 179, 182, 192, 204, 211, 217]}, "(0, 0, ζ)": {"ζ = 0": [0, 0, 0, 51, 58, 63, 71, 71, 76, 86, 92, 108, 114, 121, 124, 133, 133, 137, 140, 140, 141, 148, 154, 163, 164, 165, 165, 166, 175, 181, 182, 188, 190, 192, 197, 215], "ζ = 1/4*": [11, 17, 28, 44, 48, 66, 69, 76, 76, 88, 95, 109, 114, 118, 118, 130, 135, 139, 139, 140, 141, 146, 157, 162, 164, 165, 165, 166, 177, 182, 182, 188, 189, 190, 201, 213], "ζ = 1/2": [25, 25, 34, 34, 55, 55, 74, 74, 84, 84, 102, 102, 113, 113, 123, 123, 138, 138, 140, 140, 142, 142, 160, 160, 164, 164, 166, 166, 180, 180, 186, 186, 188, 188, 208, 208]}}, "density_of_states": {"bin_width_cm-1": 20, "percent_of_modes": [0, 2, 5, 13, 11, 7, 10, 17, 20, 10, 4, 0], "percent_imaginary": "<0.1"}, "mean_frequency_cm-1": null, "zero_point_energy_meV_per_atom": null, "vibrational_entropy_J_per_K_mol_atoms": null, "isochoric_heat_capacity_J_per_K_mol_atoms": null}, "structure": {"cell": {"a": 4.082, "b": 13.043, "c": 11.192}, "sites": [["Ca", "4c", 0, 0.2453, 0.25], ["La", "4a", 0, 0, 0], ["Cu", "4c", 0, 0.5266, 0.25], ["Se", "4c", 0, 0.9143, 0.25], ["Se", "8f", 0, 0.3516, 0.5847]], "relaxed_in": "r²SCAN+rVV10", "starting_structure": "a calculated one from the Alexandria database"}, "ground_state": {"method": "r²SCAN+rVV10", "program": "our DFT code", "energy_above_hull_meV_per_atom": 53, "magnetic_order": "none"}, "notes_on_the_results": {"notes": ["There are imaginary modes at 1 of the 6 wavevectors that were calculated. The lowest calculated mode is 20i cm⁻¹ at the zone-boundary point q = (1, 0, 0) ≡ (0, 1, 0). It has 43% of its kinetic energy on Se, 31% on La and 22% on Ca. Ca moves furthest. So the crystal would probably distort at 0 K, unless zero-point motion prevents it. Heat can make such a structure stable, which harmonic phonons can't show.", "The sums over the modes don't count as values, since they need every mode to be real. With every imaginary mode taken as a real one of the same size, the sums over the zone give a mean frequency of 131 cm⁻¹, a zero-point energy of 24.4 meV per atom, and at 298 K an entropy of 38.9 and a heat capacity of 24.0 J/(K·mol of atoms)."]}, "run_times": {"this_property": ["Our DFT code, r²SCAN+rVV10 single point (12 atoms, 96 k-points): 31 s on 4 vCPUs (AMD EPYC).", "Our DFT code, r²SCAN+rVV10 single point, 55 runs: from 13 s (12 atoms, 96 k-points) to 46 s (24 atoms, 48 k-points) on 16 vCPUs, summing to 28 min.", "Our DFT code, r²SCAN DFPT permittivity and Born charges with their ground state (12 atoms, 81 k-points, further k-points of its own for the field's response): 53 s on 16 vCPUs (AMD EPYC).", "phonopy, phonon spectrum and thermal properties from given force constants (12 atoms): 3 s on 4 vCPUs (AMD EPYC).", "phonopy, phonon density of states from given force constants (12 atoms): 2 s on 4 vCPUs (AMD EPYC).", "phonopy, phonon dispersion from given force constants (12 atoms): 2 s on 4 vCPUs (AMD EPYC).", "Together these used 7.6 vCPU-hours."]}}